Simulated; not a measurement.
{"formula": "Pd2AuGa2", "space_group": "P4/mbm", "property": "relaxed structure and formation energy", "method": {"name": "r²SCAN", "program": "dft", "known_error": "On alloys and other crystals with few anions or none in our tests, it missed measured formation enthalpies by 0.05 eV per atom and volumes by 1.5% on average. Its competing phases and elements may have used any of our builds. Put on one zero, their energies agreed within 0.13 meV per atom in nine of ten, but about one magnetic run in fifty ended in another state."}, "notes": ["A learned potential took the relaxation's first steps, and DFT finished it. No distortion of lower symmetry was looked for, except any that an order of spins or orbitals brings, so the crystal may be unstable against one.", "The values with spin–orbit coupling rest on a further run, with no atom moved. All the others leave it out.", "The hull is built from a list of measured and predicted phases of these elements, in the same method. Most of those were relaxed by a learned potential and then loosely by DFT, which in a few left the potential's cell as it was.", "In our tests the cohesive energies of 22 transition metals missed by 0.4 eV per atom on average, and a compound carries its elements' errors in proportion.", "The states at the Fermi level are averaged over about 0.1 eV.", "The formation energy is relative to fcc Pd (ferromagnetic in r²SCAN, unlike the real metal; the moments lower that metal by about 10 meV per Pd atom), fcc Au and α-Ga.", "Our list of phases has no other structure of this formula, so none was compared."], "values": {"formation_energy_eV_per_atom": -0.479, "energy_above_hull_meV_per_atom": 48, "cohesive_energy_eV_per_atom": 3.94, "band_gap_eV": 0.0, "states_at_fermi_level_per_eV_per_atom": 0.3, "unenhanced_sommerfeld_coefficient_mJ_per_K2_per_mol_of_atoms": 0.71, "density_g_per_cm3": 11.86, "volume_Å3_per_atom": 15.38, "magnetic_order": "none", "formation_energy_with_spin_orbit_eV_per_atom": -0.476, "band_gap_with_spin_orbit_eV": 0.0, "states_at_fermi_level_with_spin_orbit_per_eV_per_atom": 0.3, "dimensions_of_bonding": 3, "is_polar": false, "nearest_neighbours_Å": {"Pd–Ga": 2.56, "Au–Ga": 2.73}, "neighbours": {"Pd": "6 Ga (2 at 2.56 and 4 at 2.59 Å), 3 Pd (1 at 3.00 and 2 at 3.02 Å) and 4 Au at 3.11 Å", "Au": "4 Ga at 2.73 Å, 2 Au at 3.02 Å and 8 Pd at 3.11 Å", "Ga": "6 Pd (2 at 2.56 and 4 at 2.59 Å), 2 Au at 2.73 Å and 3 Ga (1 at 2.95 and 2 at 3.02 Å)"}, "lowest_mixture_of_other_formulas": [{"formula": "PdAuGa", "space_group": "P-62m", "share_of_atoms": 0.6, "formation_energy_eV_per_atom": -0.442, "structure_is_from": "Alexandria"}, {"formula": "PdGa", "space_group": "P2_13", "share_of_atoms": 0.4, "formation_energy_eV_per_atom": -0.656, "structure_is_from": "the Materials Project"}], "energy_above_that_mixture_meV_per_atom": 48}, "structure": {"cell": {"a": 7.137, "c": 3.019}, "sites": [["Pd", "4g", 0.1485, 0.6485, 0], ["Au", "2b", 0, 0, 0.5], ["Ga", "4h", 0.354, 0.854, 0.5]], "relaxed_in": "r²SCAN", "before_relaxation": {"source": "a calculated one from the Alexandria database", "space_group": "P4/mbm", "cell": {"a": 7.258, "c": 3.015}, "sites": [["Pd", "4g", 0.1464, 0.6464, 0], ["Au", "2b", 0, 0, 0.5], ["Ga", "4h", 0.3512, 0.8512, 0.5]]}}, "notes_on_the_results": {"notes": ["No lower state came from starting with parallel spins."]}, "run_times": {"relaxation_and_ground_state": ["The learned potential PET-MAD, first guess at the structure, which DFT may not use (10 atoms): 15 s on 4 vCPUs (Intel Xeon).", "r²SCAN single point, 5 runs (10 atoms): from 12 s (72 k-points, spin-polarised) to 23 s (550 k-points) on 4 vCPUs (AMD EPYC), summing to 86 s.", "r²SCAN relaxation (10 atoms, 252 k-points, 6 steps): 21 s on 4 vCPUs (AMD EPYC).", "r²SCAN relaxation (10 atoms, 550 k-points, 5 steps): 12 s on 16 vCPUs (AMD EPYC).", "r²SCAN single point with band energies (10 atoms, 288 k-points, bands at 168 k-points): 12 s on 16 vCPUs (AMD EPYC).", "r²SCAN single point with density of states (10 atoms, 108 k-points, 864-point k-mesh for the density of states): 20 s on 4 vCPUs (AMD EPYC).", "r²SCAN+SOC single point with density of states (10 atoms, 108 k-points, 864-point k-mesh for the density of states): 22 s on 16 vCPUs (AMD EPYC).", "Together these used 22 vCPU-minutes."]}}